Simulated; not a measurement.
{"formula": "Tb3CuSnS7", "space_group": "P6_3", "property": "point defect", "of": {"defect": "Cu vacancy"}, "method": {"name": "DD-RSH-CAM supercell at one k-point, with the atoms held where r²SCAN left them after a search in PBEsol, and corrected for its size", "program": "VASP 6.6.1, with our DFT code for the band gap and the permittivities, and pydefect 0.10.1 for the correction"}, "notes": ["Charges from +1 to −1 were calculated, in a supercell of 48 atoms whose images lie 9.8 Å apart. There, at one mean-value k-point, away from Γ, VASP relaxed nine defect structures with PBEsol, and then, with r²SCAN, the best at each charge that the defect held. A relaxation stops, often at its first step in the second functional, once it is predicted to gain under 4 meV more in the first or 8 meV in the second, and that gain is counted. One that runs out of steps may have up to 50 meV left. The size correction (after Kumagai and Oba) uses a static permittivity of 14.5 to 15.6 by axis.", "Only the nearest neighbours are listed, so longer bonds may be left out.", "The remaining notes are on the crystal's structure and ground state.", "Tb is calculated as trivalent, with its 4f electrons held in the core, so their moment and levels are left out. Its PAW file is pslibrary's, regenerated with an added f projector that was set by agreement with VASP.", "r²SCAN puts Cu's and Ag's filled d levels too high, so such a compound's gap is typically 0.6 to 1.1 eV too narrow, and can close.", "The ground state's values with spin–orbit coupling are our DFT code's without it, plus the changes that VASP finds in r²SCAN, since our DFT code can't add it with our PAW files that hold 4f electrons in the core."], "structure": {"cell": {"a": 9.756, "c": 6.251}, "sites": [["Tb", "6c", 0.1522, 0.3601, 0], ["Cu", "2a", 0, 0, 0.1122], ["Sn", "2b", "1/3", "2/3", 0.4342], ["S", "2b", "1/3", "2/3", 0.815], ["S", "6c", 0.0829, 0.5615, 0.2555], ["S", "6c", 0.1152, 0.2604, 0.5802]], "relaxed_in": "r²SCAN", "starting_structure": "a calculated one from the Materials Project"}, "values": {"host_band_gap_eV": 2.96, "stable_charges": [1, -1], "transition_levels": [{"charges": "+1/-1", "above_valence_band_eV": 0.81, "below_conduction_band_eV": 2.15}]}, "ground_state": {"method": "r²SCAN", "program": "our DFT code", "energy_above_hull_meV_per_atom": 1, "magnetic_order_without_4f_moments": "none"}, "notes_on_the_results": {"notes": ["VASP then ran DD-RSH-CAM on three of the defect's structures and on the perfect cell, with the atoms held. Those are the states that were stable in r²SCAN or might become so, and the hybrid hasn't tested any other charge. The valence-band top is the perfect cell's highest level, moved by r²SCAN's step from its k-point to the true top, and the gap of 3.0 eV is DD-RSH-CAM's by our DFT code. These values leave out spin–orbit coupling, which hardly changes the ground state's gap. The 4f electrons of Tb are held in the core, so any band edge, level or trapping that they would bring is left out. DD-RSH-CAM's share of exact exchange falls from 100% at short range to 14% at long range, which is the inverse of the crystal's electronic permittivity, and is half way between at 0.4 Å. In our tests DD-RSH-CAM gives Cu₂O its measured gap, but makes those of CuCl, CuBr and CuI 0.5 to 0.8 eV too wide.", "As the Fermi level rises through the gap, the defect's charge goes from +1 to −1. (+1/−1) lies 0.81 eV above the valence-band top and 2.15 eV below the conduction-band bottom. It takes more than one electron at once (negative U), and there the charge 0 lies 0.33 eV higher.", "Counting from the valence-band top, the study from r²SCAN's energies, in HSE06's gap of 2.6 eV, has (+1/−1) at 0.41 eV. That puts (+1/−1) 2.15 eV below HSE06's conduction-band bottom.", "At a charge of −1, its 3 nearest S (at first 2.21 Å away) move by under 0.05 Å on average. At a charge of +1, one S atom nearby moves 1.0 Å towards the site, and then has 1 S at 2.11 Å, while one other S atom moves 0.8 Å towards the site."], "on_the_method": {"known_error": "This sort of defect wasn't checked systematically, but donors' levels deeper than 0.1 eV were 0.4 eV from measured ones on average, and anion vacancies' 0.2 eV."}}, "run_times": {"this_property": ["Our DFT code, r²SCAN DFPT permittivity and Born charges with their ground state (24 atoms, 45 k-points, 288-point k-mesh for the field's response in a reduced basis): 8.8 min on 16 vCPUs (AMD EPYC).", "Our DFT code, RPA@r²SCAN dielectric matrix at one q-point with its ground state (24 atoms, 2 k-points, 2,149 empty bands, 100 eV screening cutoff): 1.7 min on 16 vCPUs (AMD EPYC).", "Our DFT code, DD-RSH-CAM single point (24 atoms, 36 k-points): 3.9 min on 16 vCPUs (AMD EPYC).", "Our DFT code, DD-RSH-CAM's screened stand-in single point with band energies (24 atoms, 36 k-points, bands at 1 k-point): 5.5 min on 16 vCPUs (AMD EPYC).", "Our DFT code, r²SCAN single point (24 atoms, 36 k-points): 23 s on 4 vCPUs (AMD EPYC).", "Our DFT code, HSE06 single point with band energies (24 atoms, 36 k-points, bands at 1 k-point): 4.8 min on 16 vCPUs (AMD EPYC).", "Our DFT code, r²SCAN single point with band energies (24 atoms, 45 k-points, bands at 4 k-points): 35 s on 4 vCPUs (AMD EPYC).", "Our DFT code, r²SCAN DFPT Γ-point phonons, permittivity and Born charges with their ground state (24 atoms, 45 k-points, 288-point k-mesh for the field's response in a reduced basis): 32 min on 16 vCPUs (AMD EPYC).", "pydefect, finite-size charge corrections, 17 runs: 2 to 3 s each on 4 vCPUs (Intel Xeon), summing to 41 s.", "Its runs, timed or not, include those on the perfect crystal, and the semilocal search for the defect's structures."]}}